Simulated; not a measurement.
{"formula": "In2AlAs3", "space_group": "I-4m2", "property": "surface energy and band edges", "of": {"face": "(1 1 6)", "termination": "In2AlAs3, with In2AlAs3 at 2.10 Å beneath it as cut"}, "method": {"name": "r²SCAN+rVV10 on a slab, with HSE06 for the band edges that are marked so", "program": "dft", "known_error": "In our tests on ten faces, ionisation energies were on average 0.4 eV off in HSE06 and 0.8 in r²SCAN, and up to 1.1 and 1.7 too low (MgO), and seven faces' affinities 0.3 and 0.4 eV off on average, and up to 0.9 and 1.2; the surface energy is untested."}, "notes": ["The cut breaks 5.4 In–As (2.61 to 2.62 Å) and 2.7 Al–As (2.48 Å) bonds per nm², for the two new faces together.", "The slab is bare and stoichiometric. A learned potential (PET-OMat) chose its cut and starting positions, from which r²SCAN+rVV10 relaxed it, with its middle held. A reconstruction may have been missed."], "caution": "The crystal's structure or ground state is in some doubt; see the notes after the results.", "values": {"surface_energy_J_per_m2": 0.77, "ionisation_energy_eV": 5.2, "electron_affinity_eV": 4.37, "ionisation_energy_hse06_eV": 5.33, "electron_affinity_hse06_eV": 4.2, "gap_at_face_eV": 0.83, "tensile_surface_stress_averaged_over_directions_N_per_m": 0.6, "outer_atoms_move_out_from_slab_middle_A": {"As": {"least": 0.2, "greatest": 0.32}, "In": -0.43, "Al": -0.55}}, "structure": {"cell": {"a": 4.196, "c": 17.837}, "sites": [["In", "4e", 0, 0, 0.3374], ["Al", "2a", 0, 0, 0], ["As", "2c", 0, 0.5, 0.25], ["As", "4f", 0, 0.5, 0.5742]], "relaxed_in": "r²SCAN+rVV10", "starting_structure": "a calculated one, made by putting other elements into a structure from the Materials Project or the Crystallography Open Database and relaxing it with the learned potential PET-OMat", "slab": {"atoms": 48, "thickness_A": 16.8, "surface_cell": {"a": 5.93, "b": 12.6, "gamma": 90.0}}}, "ground_state": {"method": "r²SCAN+rVV10", "program": "dft", "energy_above_hull_meV_per_atom": 13, "magnetic_order": "none"}, "notes_on_the_results": {"notes": ["The remaining notes are on the crystal's structure and ground state.", "At its size, the gap in r²SCAN+rVV10 is typically 20 to 40% too narrow, by our tests, and can be under half the real one."]}, "run_times": {"this_property": ["The learned potential PET-OMat, first guess at the structure, which DFT may not use (6 atoms): 8 s on 4 vCPUs (AMD EPYC).", "The learned potential PET-OMat, screening and relaxations of candidate slabs, 4 runs (at most 128 atoms): from 30 s (1 face) to 3.0 min (13 faces) on 16 vCPUs, summing to 5.3 min.", "r²SCAN+rVV10 relaxation in a fixed cell, 6 runs (cell with vacuum): from 21 s (24 atoms, 16 k-points, 4 steps) to 80 s (48 atoms, 12 k-points, 5 steps) on 16 vCPUs (AMD EPYC), summing to 4.5 min.", "r²SCAN+rVV10 single point, 15 runs: from 9 s (6 atoms, 255 k-points) to 2.4 min (36 atoms, 78 k-points, cell with vacuum) on 16 vCPUs (AMD EPYC), summing to 13 min.", "r²SCAN+rVV10 single point, 6 runs: from 22 s (6 atoms, 189 k-points) to 2.1 min (6 atoms, 1,248 k-points) on 4 vCPUs (AMD EPYC), summing to 4.5 min.", "r²SCAN+rVV10 single point with band energies, 3 runs (cell with vacuum): from 81 s (36 atoms, 25 k-points, bands at 38 k-points) to 1.9 min (48 atoms, 14 k-points, bands at 21 k-points) on 16 vCPUs (AMD EPYC), summing to 4.7 min.", "r²SCAN+rVV10 single point with band energies (6 atoms, 147 k-points, bands at 1 k-point): 8 s on 4 vCPUs (AMD EPYC).", "HSE06 single point (6 atoms, 147 k-points): 13 s on 16 vCPUs (AMD EPYC).", "HSE06 single point, 3 runs (cell with vacuum): from 41 s (24 atoms, 9 k-points) to 1.7 min (30 atoms, 6 k-points) on 16 vCPUs (AMD EPYC), summing to 3.7 min.", "Together these used 8.7 vCPU-hours.", "These runs were for 5 cuts of its faces together."]}}